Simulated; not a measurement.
{"formula": "W2CoPt", "space_group": "I4/mmm", "property": "magnetocrystalline anisotropy and orbital moments", "method": {"name": "r²SCAN with spin–orbit coupling, in the projected form, by second variation, summed by tetrahedra", "program": "dft", "known_error": "On 20 ferromagnetic metals in our tests, given their measured structures and orders, it had the measured easy direction for 16 and the anisotropy constant within a factor of two for 10, but another order can reverse its sign. r²SCAN has no unique form for spins that can tilt. On 60 random magnets with small cells, in the DFT code but with smearing, older PAW data and coarser k-meshes, the spin–orbit part in its multicollinear form, which we trust less, differed from the projected form's by a median of 21%, and had the other sign for 6. In the projected form, second variation came within 10% of self-consistent runs for 56 of the 58 of those that had both."}, "notes": ["With so heavy an element, second variation can be a third off a self-consistent result.", "The anisotropy is for 0 K, and includes the dipolar energy. We haven't tested the orbital moments against measurements.", "The remaining notes are on the crystal's structure and ground state.", "r²SCAN puts the magnetic metals Cr, Fe and Co too low in energy beside many of their compounds, so one that has been made can seem unstable, most of all where that element is among its competing phases.", "r²SCAN can give a metal moments that are too large, or that the real one lacks, and can choose the wrong order."], "values": {"anisotropy_constant_MJ_per_m3": -12.0, "anisotropy_energy_meV_per_magnetic_atom": -4.3, "easy_plane_at_right_angles_to": "c", "direction_is_clear_of_the_k_point_error": true, "orbital_moments_μB": {"spins along c": {"Co": 0.02, "Pt": 0.028}, "spins along a": {"Co": 0.088, "Pt": 0.03}}}, "structure": {"cell": {"a": 3.786, "c": 7.968}, "sites": [["W", "4d", 0, 0.5, 0.25], ["Co", "2a", 0, 0, 0], ["Pt", "2b", 0, 0, 0.5]], "relaxed_in": "r²SCAN", "starting_structure": "a calculated one from the Alexandria database"}, "ground_state": {"method": "r²SCAN", "program": "dft", "energy_above_hull_meV_per_atom": 104, "magnetic_order": "antiferromagnetic"}, "notes_on_the_results": {"notes": ["In the calculated order, spins are parallel out to 3.79 Å, and opposed in all of the Co–Co pairs at 4.80 Å and in none at 5.35 Å. The real crystal's pattern can be another.", "Spin–orbit coupling is added to the collinear state by second variation. In r²SCAN the spin moments within atomic spheres are Co ±1.31, Pt ±0.06 μB.", "The spins lie in the plane at right angles to c. Along c they cost 4.26 meV per magnetic atom more, so K = −11.95 MJ/m³, to within about 0.22 from the k-points and how they are summed.", "In meV per magnetic atom, the energy along a less that along c is made of −4.09 from spin–orbit coupling in second variation with smearing, −0.16 from removing the smearing and −0.01 from the dipolar fields between the atoms (without a sample's shape). Half the change in each element's spin–orbit energy is W −1.46, Co −0.15, Pt −2.50. That splits what two elements cause together equally between them, and would add up to the first part if second order were exact.", "Orbital moments are means over a site's atoms, projected on orthogonalised (Löwdin) atomic orbitals, in second variation, and positive where parallel to the atom's spin.", "The dipolar part is summed over the spin density of the run without spin–orbit coupling. It leaves out each atom's field on itself, taking an atom to be all the points that lie nearest to it.", "In its projected form, r²SCAN sees the spin density only along the direction that is being tested, so a tilt of the spins away from that direction has no exchange field.", "The finest k-mesh has 3,456 points. The directions' energies are summed on it by tetrahedra, which have no smearing but converge more slowly with the k-mesh. The density, the spin and orbital moments and the elements' shares have a Gaussian smearing of 0.1 eV. The PAW data and the cutoff, of 627 eV, are the defaults of the DFT code."]}, "run_times": {"this_property": ["r²SCAN single point (8 atoms, 432 k-points, spin-polarised): 38 s on 4 vCPUs (Intel Xeon).", "NumPy and SciPy, dipolar sum over the spin density: 6 s on 4 vCPUs (Intel Xeon).", "r²SCAN single point with force-theorem magnetic anisotropy, continued from the converged state (8 atoms, 432 k-points, 3,456-point k-mesh for the non-self-consistent bands, spin-polarised): 11 min on 4 vCPUs (Intel Xeon).", "Together these used 47 vCPU-minutes."]}}